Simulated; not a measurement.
{"series": "Ions by the loss of X from GeMe2X2, in the gas", "what_changes": "the ligand X", "about": "These values are gathered from the members' own records, and the series may have further members that aren't given here. A pair of members is compared in the methods that have both. The methods disagree on it if two put it in opposite orders, each by more than any stated margin, and it's otherwise too close to tell if one is within that margin. Signs are counted likewise. A percentage is null where the mean size is within the margin. Agreement between methods doesn't show that they're right.", "quantities": [{"quantity": "the threshold at 0 K of dissociative attachment, with the electron on what is lost, in eV", "methods_and_checks": ["A threshold is the least energy that an electron has to bring for the parts at rest, with no barrier or resonance calculated, and a negative one means that the step gives out energy. Single points in PySCF, in a triple-zeta basis with diffuse functions (quadruple zeta for CCSD(T)), on ωB97X-D3(BJ) structures, with a shared spin–orbit shift and, unless the value is vertical, zero-point energy. A member may never have been made. Each ion has the lowest form that any start reached. Other isomers weren't searched for, and may lie lower. Thresholds of attachment aren't checked against measurements."], "members": [{"member": "e⁻ + GeH2Me2 → GeHMe2 + H⁻ (X = H)", "ωB97M-V": 2.83, "PBE0-D3(BJ)": 2.9, "r²SCAN-D4": 2.82, "B2GP-PLYP-D3(BJ)": 3.04, "CCSD(T)": 2.93}, {"member": "e⁻ + GeMe2F2 → GeMe2F + F⁻ (X = F)", "ωB97M-V": 2.37, "PBE0-D3(BJ)": 2.34, "r²SCAN-D4": 2.36, "B2GP-PLYP-D3(BJ)": 2.37, "CCSD(T)": 2.47}, {"member": "e⁻ + GeMe2Cl2 → GeMe2Cl + Cl⁻ (X = Cl)", "ωB97M-V": 0.69, "PBE0-D3(BJ)": 0.71, "r²SCAN-D4": 0.65, "B2GP-PLYP-D3(BJ)": 0.75, "CCSD(T)": 0.78}, {"member": "e⁻ + GeMe2Br2 → GeMe2Br + Br⁻ (X = Br)", "ωB97M-V": 0.33, "PBE0-D3(BJ)": 0.35, "r²SCAN-D4": 0.27, "B2GP-PLYP-D3(BJ)": 0.41, "CCSD(T)": 0.38}, {"member": "e⁻ + GeMe2I2 → GeMe2I + I⁻ (X = I)", "ωB97M-V": -0.1, "PBE0-D3(BJ)": -0.05, "r²SCAN-D4": -0.16, "B2GP-PLYP-D3(BJ)": 0.04, "CCSD(T)": -0.05}, {"member": "e⁻ + GeMe2(NH2)2 → GeMe2(NH2) + NH2⁻ (X = NH2, amido)", "ωB97M-V": 3.05, "PBE0-D3(BJ)": 3.05, "r²SCAN-D4": 2.93, "B2GP-PLYP-D3(BJ)": 3.07, "CCSD(T)": 3.08}, {"member": "e⁻ + GeMe2(OH)2 → GeMe2(OH) + OH⁻ (X = OH, hydroxo)", "ωB97M-V": 2.88, "PBE0-D3(BJ)": 2.87, "r²SCAN-D4": 2.81, "B2GP-PLYP-D3(BJ)": 2.87, "CCSD(T)": 2.93}, {"member": "e⁻ + GeMe2(OMe)2 → GeMe2(OMe) + OCH3⁻ (X = OMe, methoxo)", "ωB97M-V": 2.54, "PBE0-D3(BJ)": 2.44, "r²SCAN-D4": 2.37, "B2GP-PLYP-D3(BJ)": 2.59, "CCSD(T)": 2.65}], "agreement": {"margin": 0.05, "all methods": {"on_each_member's_sign": {"agree": 7, "disagree": 0, "too_close_to_tell": 1}, "on_each_pair's_order": {"agree": 25, "disagree": 0, "too_close_to_tell": 3}}, "PBE0-D3(BJ) against ωB97M-V": {"on_each_member's_sign": {"agree": 7, "disagree": 0, "too_close_to_tell": 1}, "on_each_pair's_order": {"agree": 27, "disagree": 0, "too_close_to_tell": 1}, "mean_difference": 0.0025, "mean_absolute_difference_as_percent_of_the_mean_size": 2.0, "mean_absolute_difference_in_changes_between_members_as_percent_of_their_mean_size": 4.1}, "r²SCAN-D4 against ωB97M-V": {"on_each_member's_sign": {"agree": 8, "disagree": 0}, "on_each_pair's_order": {"agree": 26, "disagree": 0, "too_close_to_tell": 2}, "mean_difference": -0.0675, "mean_absolute_difference_as_percent_of_the_mean_size": 3.7, "mean_absolute_difference_in_changes_between_members_as_percent_of_their_mean_size": 4.3}, "B2GP-PLYP-D3(BJ) against ωB97M-V": {"on_each_member's_sign": {"agree": 7, "disagree": 0, "too_close_to_tell": 1}, "on_each_pair's_order": {"agree": 26, "disagree": 0, "too_close_to_tell": 2}, "mean_difference": 0.0688, "mean_absolute_difference_as_percent_of_the_mean_size": 3.9, "mean_absolute_difference_in_changes_between_members_as_percent_of_their_mean_size": 5.9}, "CCSD(T) against ωB97M-V": {"on_each_member's_sign": {"agree": 7, "disagree": 0, "too_close_to_tell": 1}, "on_each_pair's_order": {"agree": 27, "disagree": 0, "too_close_to_tell": 1}, "mean_difference": 0.0725, "mean_absolute_difference_as_percent_of_the_mean_size": 3.9, "mean_absolute_difference_in_changes_between_members_as_percent_of_their_mean_size": 2.4}}}, {"quantity": "the threshold at 0 K of dissociative ionisation, in eV", "methods_and_checks": ["A threshold is the least energy that an electron has to bring for the parts at rest, with no barrier or resonance calculated, and a negative one means that the step gives out energy. Single points in PySCF, in a triple-zeta basis with diffuse functions (quadruple zeta for CCSD(T)), on ωB97X-D3(BJ) structures, with a shared spin–orbit shift and, unless the value is vertical, zero-point energy. A member may never have been made. Each ion has the lowest form that any start reached. Other isomers weren't searched for, and may lie lower. The check that follows covers only the members that are marked as within it. On 16 measured thresholds of dissociative ionisation (of halomethanes, three hydrides and three carbonyls), ωB97M-V is off by a mean of 0.25 eV (2.1%), which passes the limit of 3% that was set beforehand, as do its trends."], "members": [{"member": "e⁻ + GeH2Me2 → GeHMe2⁺ + H + 2 e⁻ (X = H)", "ωB97M-V": 10.28, "PBE0-D3(BJ)": 10.22, "r²SCAN-D4": 10.34, "B2GP-PLYP-D3(BJ)": 10.25, "CCSD(T)": 10.43}, {"member": "e⁻ + GeMe2F2 → GeMe2F⁺ + F + 2 e⁻ (X = F)", "ωB97M-V": 12.69, "PBE0-D3(BJ)": 12.58, "r²SCAN-D4": 12.75, "B2GP-PLYP-D3(BJ)": 12.72, "CCSD(T)": 12.86}, {"member": "e⁻ + GeMe2Cl2 → GeMe2Cl⁺ + Cl + 2 e⁻ (X = Cl)", "ωB97M-V": 11.17, "PBE0-D3(BJ)": 11.15, "r²SCAN-D4": 11.22, "B2GP-PLYP-D3(BJ)": 11.15, "CCSD(T)": 11.24}, {"member": "e⁻ + GeMe2Br2 → GeMe2Br⁺ + Br + 2 e⁻ (X = Br)", "ωB97M-V": 10.4, "PBE0-D3(BJ)": 10.47, "r²SCAN-D4": 10.54, "B2GP-PLYP-D3(BJ)": 10.47, "CCSD(T)": 10.52}, {"member": "e⁻ + GeMe2I2 → GeMe2I⁺ + I + 2 e⁻ (X = I)", "ωB97M-V": 9.59, "PBE0-D3(BJ)": 9.69, "r²SCAN-D4": 9.68, "B2GP-PLYP-D3(BJ)": 9.67, "CCSD(T)": 9.66}, {"member": "e⁻ + GeMe2(NH2)2 → GeMe2(NH2)⁺ + NH2 + 2 e⁻ (X = NH2, amido)", "ωB97M-V": 9.64, "PBE0-D3(BJ)": 9.54, "r²SCAN-D4": 9.5, "B2GP-PLYP-D3(BJ)": 9.62, "CCSD(T)": 9.75}, {"member": "e⁻ + GeMe2(OMe)2 → GeMe2(OMe)⁺ + OCH3 + 2 e⁻ (X = OMe, methoxo)", "ωB97M-V": 10.29, "PBE0-D3(BJ)": 10.14, "r²SCAN-D4": 10.16, "B2GP-PLYP-D3(BJ)": 10.36, "CCSD(T)": 10.51}], "agreement": {"margin": 0.05, "all methods": {"on_each_member's_sign": {"agree": 7, "disagree": 0}, "on_each_pair's_order": {"agree": 18, "disagree": 2, "too_close_to_tell": 1}}, "PBE0-D3(BJ) against ωB97M-V": {"on_each_member's_sign": {"agree": 7, "disagree": 0}, "on_each_pair's_order": {"agree": 19, "disagree": 0, "too_close_to_tell": 2}, "mean_difference": -0.0386, "mean_absolute_difference_as_percent_of_the_mean_size": 0.8, "mean_absolute_difference_in_changes_between_members_as_percent_of_their_mean_size": 9.5}, "r²SCAN-D4 against ωB97M-V": {"on_each_member's_sign": {"agree": 7, "disagree": 0}, "on_each_pair's_order": {"agree": 19, "disagree": 0, "too_close_to_tell": 2}, "mean_difference": 0.0186, "mean_absolute_difference_as_percent_of_the_mean_size": 0.9, "mean_absolute_difference_in_changes_between_members_as_percent_of_their_mean_size": 10.3}, "B2GP-PLYP-D3(BJ) against ωB97M-V": {"on_each_member's_sign": {"agree": 7, "disagree": 0}, "on_each_pair's_order": {"agree": 19, "disagree": 0, "too_close_to_tell": 2}, "mean_difference": 0.0257, "mean_absolute_difference_as_percent_of_the_mean_size": 0.4, "mean_absolute_difference_in_changes_between_members_as_percent_of_their_mean_size": 4.8}, "CCSD(T) against ωB97M-V": {"on_each_member's_sign": {"agree": 7, "disagree": 0}, "on_each_pair's_order": {"agree": 18, "disagree": 0, "too_close_to_tell": 3}, "mean_difference": 0.13, "mean_absolute_difference_as_percent_of_the_mean_size": 1.2, "mean_absolute_difference_in_changes_between_members_as_percent_of_their_mean_size": 5.5}}}, {"quantity": "the threshold at 0 K of dissociative attachment, with the electron on what remains, in eV", "methods_and_checks": ["A threshold is the least energy that an electron has to bring for the parts at rest, with no barrier or resonance calculated, and a negative one means that the step gives out energy. Single points in PySCF, in a triple-zeta basis with diffuse functions (quadruple zeta for CCSD(T)), on ωB97X-D3(BJ) structures, with a shared spin–orbit shift and, unless the value is vertical, zero-point energy. A member may never have been made. Each ion has the lowest form that any start reached. Other isomers weren't searched for, and may lie lower. Thresholds of attachment aren't checked against measurements."], "members": [{"member": "e⁻ + GeH2Me2 → GeHMe2⁻ + H (X = H)", "ωB97M-V": 2.32, "PBE0-D3(BJ)": 2.31, "r²SCAN-D4": 2.3, "B2GP-PLYP-D3(BJ)": 2.35, "CCSD(T)": 2.36}, {"member": "e⁻ + GeMe2F2 → GeMe2F⁻ + F (X = F)", "ωB97M-V": 3.93, "PBE0-D3(BJ)": 3.92, "r²SCAN-D4": 4.01, "B2GP-PLYP-D3(BJ)": 4.03, "CCSD(T)": 4.03}, {"member": "e⁻ + GeMe2Cl2 → GeMe2Cl⁻ + Cl (X = Cl)", "ωB97M-V": 2.23, "PBE0-D3(BJ)": 2.32, "r²SCAN-D4": 2.3, "B2GP-PLYP-D3(BJ)": 2.28, "CCSD(T)": 2.24}, {"member": "e⁻ + GeMe2Br2 → GeMe2Br⁻ + Br (X = Br)", "ωB97M-V": 1.42, "PBE0-D3(BJ)": 1.62, "r²SCAN-D4": 1.6, "B2GP-PLYP-D3(BJ)": 1.58, "CCSD(T)": 1.47}, {"member": "e⁻ + GeMe2I2 → GeMe2I⁻ + I (X = I)", "ωB97M-V": 0.56, "PBE0-D3(BJ)": 0.81, "r²SCAN-D4": 0.73, "B2GP-PLYP-D3(BJ)": 0.78, "CCSD(T)": 0.61}, {"member": "e⁻ + GeMe2(NH2)2 → GeMe2(NH2)⁻ + NH2 (X = NH2, amido)", "ωB97M-V": 2.48, "PBE0-D3(BJ)": 2.49, "r²SCAN-D4": 2.35, "B2GP-PLYP-D3(BJ)": 2.54, "CCSD(T)": 2.52}, {"member": "e⁻ + GeMe2(OMe)2 → GeMe2(OMe)⁻ + OCH3 (X = OMe, methoxo)", "ωB97M-V": 2.44, "PBE0-D3(BJ)": 2.38, "r²SCAN-D4": 2.32, "B2GP-PLYP-D3(BJ)": 2.61, "CCSD(T)": 2.62}], "agreement": {"margin": 0.05, "all methods": {"on_each_member's_sign": {"agree": 7, "disagree": 0}, "on_each_pair's_order": {"agree": 15, "disagree": 1, "too_close_to_tell": 5}}, "PBE0-D3(BJ) against ωB97M-V": {"on_each_member's_sign": {"agree": 7, "disagree": 0}, "on_each_pair's_order": {"agree": 19, "disagree": 0, "too_close_to_tell": 2}, "mean_difference": 0.0671, "mean_absolute_difference_as_percent_of_the_mean_size": 4.1, "mean_absolute_difference_in_changes_between_members_as_percent_of_their_mean_size": 11.7}, "r²SCAN-D4 against ωB97M-V": {"on_each_member's_sign": {"agree": 7, "disagree": 0}, "on_each_pair's_order": {"agree": 15, "disagree": 0, "too_close_to_tell": 6}, "mean_difference": 0.0329, "mean_absolute_difference_as_percent_of_the_mean_size": 5.0, "mean_absolute_difference_in_changes_between_members_as_percent_of_their_mean_size": 12.9}, "B2GP-PLYP-D3(BJ) against ωB97M-V": {"on_each_member's_sign": {"agree": 7, "disagree": 0}, "on_each_pair's_order": {"agree": 20, "disagree": 0, "too_close_to_tell": 1}, "mean_difference": 0.113, "mean_absolute_difference_as_percent_of_the_mean_size": 5.1, "mean_absolute_difference_in_changes_between_members_as_percent_of_their_mean_size": 7.3}, "CCSD(T) against ωB97M-V": {"on_each_member's_sign": {"agree": 7, "disagree": 0}, "on_each_pair's_order": {"agree": 20, "disagree": 0, "too_close_to_tell": 1}, "mean_difference": 0.0671, "mean_absolute_difference_as_percent_of_the_mean_size": 3.1, "mean_absolute_difference_in_changes_between_members_as_percent_of_their_mean_size": 5.1}}}]}